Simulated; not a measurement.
{"formula": "V6IrGe", "space_group": "Pm-3", "property": "relaxed structure and formation energy", "method": {"name": "r²SCAN", "program": "dft", "known_error": "On alloys and other crystals with few anions or none in our tests, it missed measured formation enthalpies by 0.05 eV per atom and volumes by 1.5% on average. Its competing phases and elements may have used any of our builds. Put on one zero, their energies agreed within 0.13 meV per atom in nine of ten, but about one magnetic run in fifty ended in another state."}, "notes": ["A learned potential took the relaxation's first steps, and DFT finished it. No distortion of lower symmetry was looked for, except any that an order of spins or orbitals brings, so the crystal may be unstable against one.", "The values with spin–orbit coupling rest on a further run, with no atom moved. All the others leave it out.", "The hull is built from a list of measured and predicted phases of these elements, in the same method. Most of those were relaxed by a learned potential and then loosely by DFT, which in a few left the potential's cell as it was.", "In our tests the cohesive energies of 22 transition metals missed by 0.4 eV per atom on average, and a compound carries its elements' errors in proportion.", "The states at the Fermi level are averaged over about 0.1 eV.", "The formation energy is relative to bcc V, fcc Ir and diamond Ge.", "Our list of phases has no other structure of this formula, so none was compared."], "structure": {"cell": {"a": 4.748}, "sites": [["V", "6f", 0.2472, 0, 0.5], ["Ir", "1a", 0, 0, 0], ["Ge", "1b", 0.5, 0.5, 0.5]], "relaxed_in": "r²SCAN", "before_relaxation": {"source": "a calculated one, made by putting other elements into a structure from the Materials Project or the Crystallography Open Database and relaxing it with the learned potential PET-OMat", "space_group": "Pm-3", "cell": {"a": 4.772}, "sites": [["V", "6f", 0.2482, 0, 0.5], ["Ir", "1a", 0, 0, 0], ["Ge", "1b", 0.5, 0.5, 0.5]]}}, "values": {"formation_energy_eV_per_atom": -0.452, "energy_above_hull_meV_per_atom": 22, "cohesive_energy_eV_per_atom": 5.33, "band_gap_eV": 0.0, "states_at_fermi_level_per_eV_per_atom": 0.99, "unenhanced_sommerfeld_coefficient_mJ_per_K2_per_mol_of_atoms": 2.33, "density_g_per_cm3": 8.85, "volume_Å3_per_atom": 13.38, "magnetic_order": "none", "formation_energy_with_spin_orbit_eV_per_atom": -0.458, "band_gap_with_spin_orbit_eV": 0.0, "states_at_fermi_level_with_spin_orbit_per_eV_per_atom": 0.98, "dimensions_of_bonding": 3, "is_polar": false, "nearest_neighbours_Å": {"V–V": 2.35, "V–Ir": 2.65, "V–Ge": 2.66}, "neighbours": {"V": "10 V (1 at 2.35, 1 at 2.40 and 8 at 2.91 Å), 2 Ir at 2.65 Å and 2 Ge at 2.66 Å", "Ir": "12 V at 2.65 Å [icosahedron]", "Ge": "12 V at 2.66 Å [icosahedron]"}, "lowest_mixture_of_other_formulas": [{"formula": "V3Ge", "space_group": "Pm-3n", "share_of_atoms": 0.5, "formation_energy_eV_per_atom": -0.384, "structure_is_from": "the Materials Project"}, {"formula": "V3Ir", "space_group": "Pm-3n", "share_of_atoms": 0.5, "formation_energy_eV_per_atom": -0.563, "structure_is_from": "the Materials Project"}], "energy_above_that_mixture_meV_per_atom": 22}, "notes_on_the_results": {"notes": ["The relaxed crystal is itself among the listed phases, one from OQMD.", "No lower state came from starting with parallel or opposed spins."]}, "run_times": {"relaxation_and_ground_state": ["The learned potential PET-OMat, first guess at the structure, which DFT may not use (8 atoms): 8 s on 4 vCPUs (AMD EPYC).", "r²SCAN single point, 8 runs (8 atoms): from 5 s (5×5×5 k-mesh, spin-polarised) to 27 s (432 k-points, spin-polarised, light settings) on 4 vCPUs (AMD EPYC), summing to 94 s.", "r²SCAN single point, 3 runs (16 atoms, spin-polarised, light settings): from 11 s (6×6×6 k-mesh) to 20 s (216 k-points) on 16 vCPUs (AMD EPYC), summing to 45 s.", "r²SCAN relaxation (8 atoms, 432 k-points, 4 steps): 11 s on 4 vCPUs (AMD EPYC).", "r²SCAN single point with band energies (8 atoms, 432 k-points, bands at 121 k-points): 12 s on 4 vCPUs (AMD EPYC).", "r²SCAN single point with density of states (8 atoms, 250 k-points, 2,000-point k-mesh for the density of states): 10 s on 4 vCPUs (AMD EPYC).", "r²SCAN+SOC single point with density of states (8 atoms, 250 k-points, 2,000-point k-mesh for the density of states): 12 s on 16 vCPUs (AMD EPYC).", "Together these used 24 vCPU-minutes."]}}